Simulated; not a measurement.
{"formula": "Ba2Pd3P3", "space_group": "Immm", "property": "optical response and colour of a metal", "method": {"name": "r²SCAN", "program": "dft", "known_error": "In our tests on 21 metals, its reflectance near 633 nm missed the measured one by 4 percentage points in the median, but by 19 to 28 in copper, TiN and AuAl₂, and in an earlier test by 38 in VN."}, "notes": ["The spectrum is that of independent particles, without local fields or spin–orbit coupling. The free electrons' damping isn't calculated, but taken as 0.1 eV. The transitions between bands are smeared by 0.1 eV, and their lifetimes, which would smooth peaks and dips, are left out.", "A reflectance is a flat surface's at normal incidence, and the colour is that of its mirror reflection in daylight. They and ε are means over polarisations. The film is free-standing and has that mean ε, and the sunlight is AM1.5G. The sphere is far smaller than the wavelength, and a value for a range is a mean over photon energy.", "The lowest plasmon is taken as the first energy at which ε₁ rises through zero with an ε₂ under 2, or under 5 if that zero is sharp. The strongest peak of energy loss can lie far higher. Over 8 eV ε₁ often grazes zero, so the plasmon can be many eV wide, and another zero could have counted. Its energy hasn't been tested against measurement."], "structure": {"cell": {"a": 4.315, "b": 4.447, "c": 34.651}, "sites": [["Ba", "4i", 0, 0, 0.177], ["Ba", "4j", 0.5, 0, 0.0735], ["Pd", "2a", 0, 0, 0], ["Pd", "2c", 0.5, 0.5, 0], ["Pd", "4j", 0.5, 0, 0.2508], ["Pd", "4j", 0.5, 0, 0.3907], ["P", "4i", 0, 0, 0.2868], ["P", "4i", 0, 0, 0.353], ["P", "4j", 0.5, 0, 0.462]], "relaxed_in": "r²SCAN", "starting_structure": "a calculated one, made by putting other elements into a structure from the Materials Project or the Crystallography Open Database and relaxing it with the learned potential PET-OMat"}, "values": {"unscreened_plasma_energy_of_free_electrons_eV": 3.15, "least_unscreened_plasma_energy_over_polarisations_eV": 2.37, "polarisation_of_plasmon_and_onset": "along a", "lowest_plasmon_eV": 12.7, "interband_onset_eV": null, "reflectance_percent": {"450 nm": 37, "550 nm": 34, "633 nm": 36, "650 nm": 36}, "permittivity_at_633_nm": {"ε1": 3.8, "ε2": 9.0}, "interband_ε2": {"0.5 eV": 33, "0.75 eV": 21, "1 eV": 12, "1.25 eV": 12, "1.5 eV": 12, "2 eV": 9.1, "3 eV": 8.3, "5 eV": 6.6}, "colour_CIELAB": {"L*": 66, "a*": 2, "b*": -1, "C*": 2}, "sunlight_absorbed_by_an_opaque_piece_percent": 57, "daylight_through_a_10_nm_film_percent": 44, "width_of_hyperbolic_range_eV": 0.0, "absorption_of_a_small_sphere_in_water_um2_per_um3": {"400 to 700 nm": 17, "700 to 1350 nm": 9.4}, "mean_interband_ε2_from_800_to_2500_nm": 17}, "ground_state": {"method": "r²SCAN", "program": "dft", "energy_above_hull_meV_per_atom": 35, "magnetic_order": "none"}, "notes_on_the_results": {"notes": ["The free electrons' plasma energy is 3.15 eV (3.6 along a, 3.3 along b and 2.4 along c). The plasmon is given for light polarised along a, where the crystal conducts best. That polarisation's ε₁ first rises through zero at 1.11 eV, but with an ε₂ of 13 that is too damped to count as a plasmon. The lowest zero that is sharp, or has little loss, is the plasmon at 12.70 eV.", "For light polarised along a, the ε₂ of the transitions between bands is already over 1 at 0.3 eV, the lowest energy that is looked at, so no onset is given. A clear window, in which it stays under 1 just above the plasmon, is looked for only where the plasmon lies under 5 eV.", "At 633 nm, by axis, ε is 2.5 + 8.6i along a, 7.8 + 6.5i along b and 1.1 + 12i along c. Depending on the polarisation, it reflects 35% along a, 30% along b and 44% along c, a contrast of 13 points by the unrounded values.", "Between 0.5 and 5 eV, a small sphere of it in water absorbs with its most prominent peak at 0.92 eV, where its cross-section for each volume is 9.6 μm² per μm³ and ε is −2.5 + 4.9i for the polarisation that absorbs most. By 5 eV that cross-section has risen further, to 44. The sphere's plasmon needs ε₁ near −3.5 and a small ε₂.", "From 6.79 eV to 8 eV, the highest that is looked at, ε₁ is negative for one polarisation and positive for another, and that is the widest of several such stretches. But to count as hyperbolic it has to be larger in size than ε₂ in both, and no such range is 0.05 eV wide. Within that stretch it comes nearest at 7.44 eV, where ε is 0.55 + 5.3i along a, 0.88 + 5.3i along b and −1.1 + 6.6i along c."]}, "run_times": {"this_property": ["r²SCAN single point with independent-particle optics (16 atoms, 192 k-points, 96-point k-mesh for the optics, 236 bands, k·p interpolation between the k-points): 95 s on 16 vCPUs (Intel Xeon)."]}}